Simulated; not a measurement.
{"material": "amorphous SiO₂/largely crystalline HfO₂ with an oxide layer of 75% Ti and 25% Li", "family": "dipole layers between amorphous silica and largely crystalline hafnia", "design": {"dopant": "Li", "codopant": "Ti", "share": 75}, "added_cations_1e14_per_cm2": {"Li": 1.81, "Ti": 5.44}, "method": "Learned potentials made this structure. NEP89 quenched the two films, and PET-MAD relaxed them, and then, with every mass set to 25 u, melted the middle of the stack at 5000 K, held it at 3200 K for 4.5 ps, cooled it to 1400 K in 9 ps and then to 100 K, and relaxed it. r²SCAN at 500 eV (PAW, Γ point, dipole correction) then relaxed it for up to 12 steps, towards 0.12 eV/Å. Atoms tagged 0 stayed where the potentials put them, and those tagged 2 moved as one body. The undoped stacks' and crystalline oxides' values were calculated beforehand in the DFT code, with the same PAW files. A threshold shift is the vacuum step of a blank, which is the same stack with a layer of HfO₂, less this stack's.", "check_against_measurements": "This method missed its check: for six elements, differences between mean shifts were 0.32 V off, where 0.25 was allowed and predicting no change gives 0.44. That supports a large change's direction, and not its size. The other quantities are unchecked. No measured shift was compared for Li. Measured with Ti alone, in other stacks: about +0.25 V for 1 nm of its oxide (Maeng et al., Applied Physics Letters 96, 082905, 2010).", "limits": "There is no silicon channel, gate metal or fixed charge, and the layer was put at the interface by hand. The potentials have no explicit long-range electrostatics. PET-MAD's energies favour large dipoles more than r²SCAN's do, so it probably exaggerates differences between layers. The slab's free faces can set its gap. The melt's height is fixed by an assumed volume for each oxide, which the added thickness mostly repeats.", "note": "This is one small glass. Its step scatters from glass to glass by 0.6 to 1.2 V, depending on the layer, so only the mean of many is a prediction. A state's shares are as the DFT code divides it among the atoms, and another division would give other shares.", "zero_of_the_shifts": "The blank only adds HfO₂ to HfO₂, which should shift nothing, yet its vacuum step lies 0.26 ± 0.05 V from that of the stack with no layer, for an unknown cause. So the zero of these shifts is unsure by about that much, and those from the blank were mostly more negative than the measured ones.", "threshold_shift_of_all_cells_V": {"mean": -0.454, "standard_error": 0.077, "cells": 128, "mean_from_the_stack_with_no_layer": -0.189}, "r2SCAN": {"vacuum_step_hafnia_less_silica_eV": -0.279, "slab_gap_eV": 2.672, "highest_filled_state_shares": {"Si": 0.0, "O": 0.96, "Hf": 0.04, "Ti": 0.0, "Li": 0.0}, "lowest_empty_state_shares": {"Si": 0.01, "O": 0.19, "Hf": 0.03, "Ti": 0.77, "Li": 0.0}, "threshold_shift_V": -1.265, "largest_force_left_eV_per_angstrom": 0.075, "dopants": {"Li": {"effective_coordination_number": 3.2, "oxygen_bond_angstrom": 1.936, "share_of_its_oxygens_on_Si": 0.0, "share_of_its_oxygens_on_Hf": 0.83}, "Ti": {"effective_coordination_number": 4.35, "oxygen_bond_angstrom": 1.879, "share_of_its_oxygens_on_Si": 0.12, "share_of_its_oxygens_on_Hf": 0.79}}, "Si_O_Si_bridges": 46, "oxygens_on_one_Si": 4, "O_O_bonds": 0}, "structure_from_the_learned_potentials": {"cell_angstrom": [10.5, 10.5, 29.0], "elements": "Si O Si Si Si O O O O Si O O Si O O O O O Si O O Si O O Si Si O Si O Si O O O O Si O O Si O Si O O O Si Si O Si Si Si O Si O O O Si O O O O O O O O Si O O O O O Si O O Hf O Hf O O O O O O Hf O O O Hf Hf O Hf O O Hf Hf Hf O O Hf O Hf O O Hf Hf Hf O Hf O O O Hf O O Hf Hf Hf O O O O O O Hf O O Hf O O O O O O O O O O Hf O O Hf Hf O O O O Ti O Ti O O O Ti O Ti Li O O Ti O Ti O O O Li O O", "tags": "000010011100010000011100110110011101101110000110110000111001101111001000221212122212212122222111211121122122221122122121122111222221111112111111111111111111111111111", "positions_angstrom": [[8.664, 9.329, 6.487], [10.185, 8.838, 6.426], [7.684, 6.596, 6.34], [7.259, 2.282, 8.766], [7.674, 8.988, 11.854], [2.057, 10.131, 6.408], [5.978, 1.662, 7.972], [2.662, 5.629, 11.692], [4.308, 7.668, 12.186], [2.796, 2.342, 9.372], [9.453, 3.037, 5.494], [3.985, 9.291, 7.884], [4.941, 5.082, 6.514], [10.161, 10.486, 9.872], [10.035, 4.465, 7.743], [1.264, 8.725, 8.472], [8.048, 9.364, 8.007], [1.68, 3.224, 8.54], [7.469, 8.053, 8.807], [3.676, 10.349, 12.543], [3.556, 7.332, 9.757], [2.308, 0.393, 11.809], [6.226, 5.941, 5.997], [8.746, 0.332, 5.877], [5.226, 4.403, 9.471], [3.901, 6.492, 11.116], [8.416, 2.32, 7.651], [9.165, 0.869, 10.849], [4.09, 3.259, 9.645], [5.539, 1.998, 6.427], [4.389, 0.881, 6.156], [0.179, 6.124, 12.454], [10.356, 7.776, 10.391], [7.929, 1.483, 10.004], [3.386, 0.126, 7.198], [2.421, 1.673, 10.805], [0.346, 5.126, 10.088], [2.026, 5.938, 6.361], [8.564, 10.311, 11.891], [4.706, 9.241, 11.944], [6.691, 3.693, 9.379], [6.88, 1.986, 5.504], [7.811, 8.13, 5.739], [4.512, 8.522, 9.185], [0.859, 4.606, 8.657], [9.855, 2.022, 11.786], [0.374, 2.256, 13.054], [1.22, 8.806, 6.85], [1.522, 5.242, 12.791], [5.09, 5.44, 10.725], [9.922, 4.499, 6.114], [8.8, 5.603, 5.718], [1.813, 5.718, 7.962], [5.887, 7.891, 8.666], [10.068, 6.269, 10.931], [1.204, 3.65, 12.791], [6.225, 9.443, 12.428], [4.932, 5.23, 8.117], [3.539, 5.602, 5.895], [1.745, 9.575, 11.012], [1.377, 0.97, 12.999], [0.9, 5.006, 5.597], [4.742, 9.589, 10.36], [0.62, 9.145, 9.908], [7.68, 8.314, 10.388], [8.518, 5.891, 11.254], [4.967, 3.49, 6.203], [1.839, 7.519, 6.108], [2.218, 8.69, 15.41], [8.409, 1.913, 6.08], [7.998, 6.759, 7.955], [3.024, 1.074, 8.441], [6.269, 5.191, 21.981], [7.38, 3.441, 21.69], [4.264, 10.248, 18.971], [10.102, 10.438, 21.493], [1.214, 6.732, 17.415], [7.711, 1.692, 23.504], [4.406, 1.957, 18.535], [4.902, 1.688, 23.456], [10.101, 3.434, 21.488], [3.604, 10.438, 23.079], [3.164, 3.754, 16.146], [2.132, 10.437, 21.687], [7.382, 10.443, 21.691], [1.948, 6.924, 19.331], [1.017, 1.688, 21.97], [9.146, 4.835, 18.618], [1.019, 8.688, 21.972], [2.46, 8.689, 23.502], [2.46, 1.691, 23.496], [8.857, 3.438, 23.077], [1.019, 5.187, 21.971], [1.286, 2.984, 16.253], [6.159, 8.679, 19.866], [7.763, 9.708, 16.514], [6.27, 8.692, 21.979], [7.97, 2.254, 16.105], [9.598, 6.294, 17.189], [6.189, 0.226, 18.359], [4.853, 10.441, 21.496], [0.054, 3.48, 19.266], [6.24, 6.537, 15.726], [8.856, 10.44, 23.079], [7.713, 5.189, 23.506], [3.778, 3.812, 18.033], [10.154, 1.689, 23.449], [4.903, 5.19, 23.455], [2.131, 6.938, 21.688], [6.266, 1.691, 21.98], [8.98, 7.198, 15.439], [2.266, 1.25, 15.776], [3.605, 6.937, 23.08], [3.602, 3.438, 23.079], [0.378, 10.384, 19.162], [10.1, 6.937, 21.489], [4.903, 8.688, 23.452], [3.612, 5.682, 18.873], [2.46, 5.188, 23.501], [10.473, 4.619, 16.088], [0.942, 8.589, 19.854], [8.859, 6.938, 23.08], [7.713, 8.694, 23.506], [0.68, 1.696, 19.938], [7.588, 9.089, 18.427], [4.325, 6.433, 15.981], [4.852, 6.939, 21.496], [10.155, 5.186, 23.445], [4.852, 3.438, 21.497], [2.132, 3.44, 21.684], [10.155, 8.684, 23.448], [6.378, 7.291, 17.686], [10.283, 2.254, 17.447], [3.583, 8.227, 19.306], [10.366, 2.372, 14.637], [5.212, 6.94, 19.311], [0.99, 5.235, 19.888], [7.381, 6.942, 21.696], [9.258, 0.643, 16.474], [2.455, 6.825, 15.756], [0.433, 10.044, 17.09], [9.034, 7.722, 18.37], [7.453, 2.712, 18.831], [2.336, 0.138, 18.544], [8.27, 5.978, 13.105], [9.329, 10.19, 14.694], [8.892, 3.731, 15.483], [1.97, 5.73, 14.237], [6.67, 5.911, 13.789], [1.77, 3.51, 18.205], [8.258, 8.769, 14.855], [8.324, 8.005, 12.982], [2.301, 10.142, 16.592], [3.929, 2.096, 15.302], [6.325, 5.277, 19.783], [6.407, 8.34, 15.01], [6.087, 1.897, 17.448], [5.718, 3.934, 17.371], [7.272, 4.369, 18.435], [7.852, 5.107, 16.479], [8.945, 0.083, 18.599], [5.467, 1.379, 15.931], [5.626, 9.925, 15.95], [4.081, 9.706, 17.066], [8.752, 4.349, 13.82]]}, "structure_after_r2SCAN": {"cell_angstrom": [10.5, 10.5, 29.0], "elements": "Si O Si Si Si O O O O Si O O Si O O O O O Si O O Si O O Si Si O Si O Si O O O O Si O O Si O Si O O O Si Si O Si Si Si O Si O O O Si O O O O O O O O Si O O O O O Si O O Hf O Hf O O O O O O Hf O O O Hf Hf O Hf O O Hf Hf Hf O O Hf O Hf O O Hf Hf Hf O Hf O O O Hf O O Hf Hf Hf O O O O O O Hf O O Hf O O O O O O O O O O Hf O O Hf Hf O O O O Ti O Ti O O O Ti O Ti Li O O Ti O Ti O O O Li O O", "tags": "000010011100010000011100110110011101101110000110110000111001101111001000221212122212212122222111211121122122221122122121122111222221111112111111111111111111111111111", "positions_angstrom": [[8.664, 9.329, 6.487], [10.185, 8.838, 6.426], [7.684, 6.596, 6.34], [7.259, 2.282, 8.766], [7.722, 8.906, 11.87], [2.057, 10.131, 6.408], [5.978, 1.662, 7.972], [2.728, 5.515, 11.592], [4.285, 7.622, 12.174], [2.813, 2.35, 9.367], [9.453, 3.037, 5.494], [3.985, 9.291, 7.884], [4.941, 5.082, 6.514], [10.17, 10.432, 9.922], [10.035, 4.465, 7.743], [1.264, 8.725, 8.472], [8.048, 9.364, 8.007], [1.68, 3.224, 8.54], [7.469, 8.053, 8.807], [3.754, 10.32, 12.535], [3.562, 7.321, 9.738], [2.401, 0.355, 11.772], [6.226, 5.941, 5.997], [8.746, 0.332, 5.877], [5.25, 4.405, 9.463], [3.928, 6.46, 11.079], [8.416, 2.32, 7.651], [9.161, 0.833, 10.869], [4.109, 3.266, 9.623], [5.539, 1.998, 6.427], [4.389, 0.881, 6.156], [0.345, 6.071, 12.493], [10.449, 7.747, 10.456], [7.954, 1.48, 9.996], [3.386, 0.126, 7.198], [2.496, 1.666, 10.805], [0.386, 5.1, 10.1], [2.026, 5.938, 6.361], [8.51, 10.296, 11.9], [4.748, 9.178, 11.95], [6.712, 3.698, 9.362], [6.88, 1.986, 5.504], [7.811, 8.13, 5.739], [4.512, 8.522, 9.185], [0.859, 4.606, 8.657], [9.892, 1.96, 11.804], [0.466, 2.167, 13.029], [1.22, 8.806, 6.85], [1.668, 5.138, 12.769], [5.154, 5.452, 10.704], [9.922, 4.499, 6.114], [8.8, 5.603, 5.718], [1.813, 5.718, 7.962], [5.887, 7.891, 8.666], [10.171, 6.242, 10.996], [1.296, 3.559, 12.766], [6.259, 9.283, 12.461], [4.932, 5.23, 8.117], [3.539, 5.602, 5.895], [1.853, 9.557, 10.948], [1.442, 0.874, 12.948], [0.9, 5.006, 5.597], [4.791, 9.561, 10.37], [0.664, 9.12, 9.929], [7.733, 8.261, 10.384], [8.651, 5.843, 11.358], [4.967, 3.49, 6.203], [1.839, 7.519, 6.108], [2.568, 8.513, 15.366], [8.409, 1.913, 6.08], [7.998, 6.759, 7.955], [3.024, 1.074, 8.441], [6.712, 4.97, 21.931], [7.823, 3.22, 21.641], [4.629, 10.046, 18.904], [10.544, 10.218, 21.443], [1.572, 6.509, 17.359], [8.154, 1.471, 23.455], [4.768, 1.771, 18.466], [5.345, 1.468, 23.407], [10.544, 3.213, 21.439], [4.047, 10.217, 23.03], [3.509, 3.59, 16.066], [2.575, 10.217, 21.638], [7.825, 10.222, 21.641], [2.341, 6.702, 19.276], [1.46, 1.467, 21.92], [9.545, 4.638, 18.539], [1.462, 8.467, 21.922], [2.903, 8.468, 23.452], [2.902, 1.47, 23.446], [9.299, 3.217, 23.028], [1.461, 4.966, 21.921], [1.63, 2.826, 16.198], [6.59, 8.46, 19.829], [8.118, 9.55, 16.455], [6.712, 8.472, 21.929], [8.278, 2.045, 16.118], [9.946, 6.066, 17.088], [6.546, 0.025, 18.295], [5.296, 10.22, 21.447], [0.45, 3.275, 19.233], [6.54, 6.363, 15.753], [9.299, 10.22, 23.03], [8.156, 4.968, 23.457], [4.147, 3.617, 17.953], [10.597, 1.468, 23.399], [5.346, 4.969, 23.405], [2.574, 6.717, 21.639], [6.709, 1.471, 21.93], [9.276, 6.903, 15.222], [2.6, 1.092, 15.702], [4.048, 6.716, 23.031], [4.045, 3.217, 23.03], [0.766, 10.174, 19.133], [10.542, 6.716, 21.439], [5.345, 8.467, 23.402], [4.014, 5.455, 18.861], [2.902, 4.967, 23.451], [10.788, 4.425, 15.983], [1.352, 8.372, 19.791], [9.301, 6.718, 23.03], [8.155, 8.474, 23.456], [1.096, 1.49, 19.877], [7.96, 8.911, 18.371], [4.627, 6.256, 16.008], [5.294, 6.718, 21.446], [10.597, 4.966, 23.396], [5.294, 3.218, 21.447], [2.574, 3.219, 21.634], [10.597, 8.463, 23.398], [6.751, 7.102, 17.666], [10.634, 2.084, 17.397], [3.985, 8.019, 19.242], [10.569, 2.187, 14.636], [5.603, 6.734, 19.302], [1.404, 5.011, 19.837], [7.824, 6.721, 21.646], [9.636, 0.454, 16.433], [2.777, 6.651, 15.702], [0.805, 9.874, 17.043], [9.423, 7.563, 18.182], [7.81, 2.498, 18.813], [2.71, -0.06, 18.485], [8.522, 5.876, 13.228], [9.71, 9.965, 14.659], [9.172, 3.528, 15.443], [2.259, 5.583, 14.172], [6.906, 5.724, 13.818], [2.142, 3.311, 18.124], [8.594, 8.58, 14.826], [8.46, 7.95, 12.948], [2.664, 9.983, 16.53], [4.275, 1.966, 15.205], [6.745, 5.074, 19.737], [6.73, 8.15, 15.033], [6.453, 1.702, 17.368], [6.095, 3.744, 17.313], [7.656, 4.151, 18.4], [8.188, 4.926, 16.452], [9.329, -0.118, 18.562], [5.788, 1.196, 15.866], [5.957, 9.752, 15.87], [4.438, 9.528, 17.0], [8.993, 4.164, 13.791]]}, "run_times": ["melt and quench of 2 cells with the learned potential PET-MAD, 64 runs (165 atoms): 2,270 to 5,485 s each on 4 vCPUs (AMD EPYC, Intel Xeon).", "r²SCAN relaxation, 128 runs (165 atoms): 124 to 843 s each on 16 vCPUs (AMD EPYC, Intel Xeon).", "HSE06 single point, 4 runs (165 atoms): 485 to 1,230 s each on 16 vCPUs (AMD EPYC, Intel Xeon)."]}